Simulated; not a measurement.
{"formula": "Mg3Au2Ga3", "space_group": "Cmcm", "property": "orbital make-up of the electronic states", "method": {"name": "r²SCAN, with Löwdin's projections of the states", "program": "our DFT code", "known_error": "In our tests on 61 crystals, our DFT code and VASP agreed within 0.05 eV on a centre and 1 point on a share nine times in ten, but another choice of orbitals often changes a share by 10 to 60% of itself, and typically moves a centre by 0.1 eV, or by 0.3 for an early metal's d and 0.7 for a metal's p."}, "notes": ["Our DFT code projects the states on free atoms' orbitals, made orthogonal by Löwdin's method, and our own script averages over energy, so counts and shares are approximate.", "A shell's centre is the mean energy of the middle 80% of its filled states, over all its element's atoms, and its marks are the means around their 10% and 90% points. Its count includes its share of the bonds, so a formally empty shell has one too.", "Energies are from the Fermi level, and states are counted down to −12 eV, or −17 for Ga 4s and Ga 4p. A shell may have gaps between its marks, so its centre is a mean and needn't be a level. Weight in a distant band can pull a mark far out, and the centre too.", "Densities of states are of both spins, and are converged to about 5%, except beside narrow peaks and in dips. Those at the Fermi level are averaged over about 0.1 eV, so beside a steep edge they take in its tail.", "The rest of the states lies in shells that aren't named, such as most elements' outer s, or in no orbital, as between the atoms. Most metals' empty p shells aren't projected on, so their neighbours' counts and shares take in part of that weight.", "These states are calculated without spin–orbit coupling, which would split Au 5d."], "values": {"filled_shells": {"Au 5d": {"electrons_per_atom": 9.6, "centre_eV": -5.61, "lower_mark_eV": -6.5, "upper_mark_eV": -4.4}, "Ga 4s": {"electrons_per_atom": 1.5, "centre_eV": -6.56, "lower_mark_eV": -9.5, "upper_mark_eV": -1.8}, "Ga 4p": {"electrons_per_atom": 2.9, "centre_eV": -3.24, "lower_mark_eV": -7.2, "upper_mark_eV": -0.6}}, "states_at_the_fermi_level_per_eV_per_atom": 0.3, "mean_states_per_eV_per_atom_in_ranges_from_the_fermi_level": {"−1.5 to 0 eV": 0.33, "−0.3 to 0 eV": 0.27, "0 to 0.3 eV": 0.32, "0 to 1.5 eV": 0.29}, "shares_at_the_fermi_level_percent": {"Ga 4p": 61, "Ga 4s": 6, "Au 5d": 6, "the rest": 26}, "states_at_the_fermi_level_per_eV_per_atom_of_its_element": {"Au 5d": 0.073, "Ga 4s": 0.052, "Ga 4p": 0.49}}, "structure": {"cell": {"a": 4.231, "b": 9.784, "c": 14.47}, "sites": [["Mg", "4c", 0, 0.1573, 0.25], ["Mg", "8f", 0, 0.4271, 0.1193], ["Au", "8f", 0, 0.2863, 0.612], ["Ga", "4c", 0, 0.8779, 0.25], ["Ga", "8f", 0, 0.1195, 0.035]], "relaxed_in": "r²SCAN", "starting_structure": "a calculated one from the Alexandria database"}, "ground_state": {"method": "r²SCAN", "program": "our DFT code", "energy_above_hull_meV_per_atom": 24, "magnetic_order": "none"}, "notes_on_the_results": {"notes": ["Within 1.5 eV of the Fermi level the density of states, per eV and atom and averaged over about 0.1 eV, is highest (0.42) at −1.35 eV. Within 1.5 eV of the Fermi level it is lowest (0.19) at the upper end of that range."]}, "run_times": {"this_property": ["Our DFT code, r²SCAN single point with density of states (16 atoms, 243 k-points, 1,445-point k-mesh for the density of states): 53 s on 16 vCPUs (AMD EPYC)."]}}